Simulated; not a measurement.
{"formula": "Sn3O(PO4)3", "space_group": "P2_1/m", "property": "orbital make-up of the electronic states", "method": {"name": "r²SCAN, with Löwdin's projections of the states", "program": "our DFT code", "known_error": "In our tests on 61 crystals, our DFT code and VASP agreed within 0.05 eV on a centre and 1 point on a share nine times in ten, but another choice of orbitals often changes a share by 10 to 60% of itself, and typically moves a centre by 0.1 eV, or by 0.3 for an early metal's d and 0.7 for a metal's p."}, "notes": ["Our DFT code projects the states on free atoms' orbitals, made orthogonal by Löwdin's method, and our own script averages over energy, so counts and shares are approximate.", "A shell's centre is the mean energy of the middle 80% of its filled states, over all its element's atoms, and its marks are the means around their 10% and 90% points. Its count includes its share of the bonds, so a formally empty shell has one too.", "Energies are from the Fermi level, and states are counted down to −12 eV, or −17 for Sn 5s. A shell may have gaps between its marks, so its centre is a mean and needn't be a level. Weight in a distant band can pull a mark far out, and the centre too.", "Densities of states are of both spins, and are converged to about 5%, except beside narrow peaks and in dips. Those at the Fermi level are averaged over about 0.1 eV, so beside a steep edge they take in its tail.", "The rest of the states lies in shells that aren't named, such as most elements' outer s, or in no orbital, as between the atoms.", "These states are calculated without spin–orbit coupling, which would split Sn 5p."], "caution": "Some of these results are doubtful; see the notes after them.", "values": {"filled_shells": {"Sn 5s": {"electrons_per_atom": 0.8, "centre_eV": -8.65, "lower_mark_eV": -12.3, "upper_mark_eV": -0.3}, "Sn 5p": {"electrons_per_atom": 0.9, "centre_eV": -7.67, "lower_mark_eV": -10.3, "upper_mark_eV": -4.0}, "P 3p": {"electrons_per_atom": 1.0, "centre_eV": -7.96, "lower_mark_eV": -10.0, "upper_mark_eV": -5.4}, "O 2p": {"electrons_per_atom": 4.9, "centre_eV": -5.76, "lower_mark_eV": -9.4, "upper_mark_eV": -3.6}}, "states_at_the_fermi_level_per_eV_per_atom": 0.081, "mean_states_per_eV_per_atom_in_ranges_from_the_fermi_level": {"−1.5 to 0 eV": 0.035, "−0.3 to 0 eV": 0.1, "0 to 0.3 eV": 0.09, "0 to 1.5 eV": 0.067}, "shares_at_the_fermi_level_percent": {"Sn 5s": 44, "O 2p": 29, "Sn 5p": 14, "P 3p": 2, "the rest": 11}, "states_at_the_fermi_level_per_eV_per_atom_of_its_element": {"Sn 5s": 0.23, "Sn 5p": 0.07, "P 3p": 0.012, "O 2p": 0.034}}, "structure": {"cell": {"a": 7.609, "b": 6.544, "c": 10.941, "beta": 95.64}, "sites": [["Sn", "2a", 0, 0, 0], ["Sn", "2e", 0.2385, 0.25, 0.5417], ["Sn", "2e", 0.6437, 0.25, 0.7991], ["P", "2e", 0.2379, 0.25, 0.2253], ["P", "2e", 0.3115, 0.25, 0.8793], ["P", "2e", 0.799, 0.25, 0.5215], ["O", "2e", 0.0757, 0.25, 0.1177], ["O", "2e", 0.1552, 0.25, 0.3445], ["O", "2e", 0.3593, 0.25, 0.7433], ["O", "2e", 0.4986, 0.25, 0.9475], ["O", "2e", 0.6639, 0.25, 0.6196], ["O", "2e", 0.8772, 0.25, 0.9102], ["O", "2e", 0.9839, 0.25, 0.5917], ["O", "4f", 0.2088, 0.0558, 0.906], ["O", "4f", 0.237, 0.5661, 0.5634], ["O", "4f", 0.3448, 0.061, 0.2]], "relaxed_in": "r²SCAN", "starting_structure": "a calculated one from the Materials Project"}, "ground_state": {"method": "r²SCAN", "program": "our DFT code", "energy_above_hull_meV_per_atom": 120, "magnetic_order": "none"}, "notes_on_the_results": {"notes": ["What a shell has below the lowest energy that is counted, as in the 2s bands of N, O and F, is left out, so its count can be short. That limit may run through a band here, so the marks and centres of Sn 5p may depend on it.", "Within 1.5 eV of the Fermi level the density of states, per eV and atom and averaged over about 0.1 eV, is highest (0.14) at +0.40 eV. It stays above half of that from −0.42 to +0.58 eV. Unaveraged, it is under 0.002, as in a gap or a very light band, from about −2.69 to −0.69 eV.", "The remaining notes are on the crystal's structure and ground state.", "The ground state's Fermi level lies about 0.7 eV above a gap of about 2.0 eV, with 2 electrons between them for every 38 atoms."]}, "run_times": {"this_property": ["Our DFT code, r²SCAN single point with density of states (38 atoms, 120 k-points, 540-point k-mesh for the density of states): 2.2 min on 16 vCPUs (AMD EPYC)."]}}